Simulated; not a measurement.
{"formula": "K", "space_group": "Im-3m", "property": "relaxed structure and ground state", "method": {"name": "PBE0", "program": "dft", "in_general": "The crystal is relaxed with density functional theory in a plane-wave PAW code, using PBE0, a hybrid functional with a quarter of exact exchange, with spin. DFT starts from a learned potential's guess (PET-MAD or PET-OMat) where that lies near the starting structure, and from the starting structure too where the guess goes far. A few collinear magnetic orders are tried wherever a moment survives, and the relaxation keeps the starting symmetry unless such an order lowers it. All this is at 0 K, for perfectly ordered crystals, without zero-point energy, spin–orbit coupling, a Hubbard U or long-range dispersion forces. Here r²SCAN relaxes each crystal first and searches its magnetic orders. PBE0 then relaxes it again on a coarser k-mesh, and its energy is corrected to the usual mesh by the change that r²SCAN shows between the two. In HSE06, where we tested it, that leaves an error of about 2 meV per atom in an insulator, and up to 20 in a metal. Where both functionals give a crystal no moments and a gap of over 0.15 eV, and r²SCAN shows that the coarser mesh displaces its structure, that is corrected in the same way."}, "notes": ["PBE0 began from r²SCAN's result, and ran on a coarser k-mesh. Its energy is corrected to the usual mesh by the change that r²SCAN shows between the two, which in a metal leaves it uncertain by 5 to 20 meV per atom."], "values": {"volume_Å3_per_atom": 75.66, "density_g_per_cm3": 0.86, "formation_energy_eV_per_atom": 0.0, "band_gap_eV": 0.0, "magnetic_order": "none"}, "structure": {"cell": {"a": 5.329}, "sites": [["K", "2a", 0, 0, 0]], "relaxed_in": "PBE0", "starting_structure": "a measured one from the Crystallography Open Database", "before_relaxation": {"space_group": "Im-3m", "cell": {"a": 5.247}, "sites": [["K", "2a", 0, 0, 0]]}}, "measured": ["Measured at 78 K: a = 5.247 Å (Barrett, Acta Crystallographica, 1956; COD 9011007). The relaxed volume is 4.8% larger."], "notes_on_the_results": {"notes": ["Relaxed K: space group Im-3m, 1 atom in the primitive cell, 75.66 Å³ per atom, 0.86 g/cm³", "Neighbours: K has 8 K at 4.61 Å [cube].", "Formation energy: 0.000 eV per atom, from bcc K (space group Im-3m).", "Magnetism: no moments.", "r²SCAN had relaxed the crystal to 76.39 Å³ per atom.", "Band gap (PBE0): none, so it is a metal."]}, "run_times": {"this_calculation": ["r²SCAN single point, 3 runs (1 atom): from 3 s (5×5×5 k-mesh, spin-polarised) to 4 s (15×15×15 k-mesh) on 4 vCPUs (AMD EPYC), summing to 10 s.", "r²SCAN relaxation, 3 runs (1 atom): from 4 s (14×14×14 k-mesh, 2 steps) to 5 s (11×11×11 k-mesh, spin-polarised, 5 steps) on 4 vCPUs (AMD EPYC), summing to 14 s.", "PBE0 relaxation (1 atom, 9×9×9 k-mesh, 4 steps): 63 s on 16 vCPUs (Intel Xeon).", "Together these used 18 vCPU-minutes."]}}